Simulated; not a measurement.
{"material": "amorphous SiO₂/largely crystalline HfO₂ with an oxide layer of 75% Gd and 25% Sr", "family": "dipole layers between amorphous silica and largely crystalline hafnia", "design": {"dopant": "Sr", "codopant": "Gd", "share": 75}, "added_cations_1e14_per_cm2": {"Gd": 5.44, "Sr": 1.81}, "method": "Learned potentials made this structure. NEP89 quenched the two films, and PET-MAD relaxed them, and then, with every mass set to 25 u, melted the middle of the stack at 5000 K, held it at 3200 K for 4.5 ps, cooled it to 1400 K in 9 ps and then to 100 K, and relaxed it. r²SCAN in VASP at 420 eV (PAW, Γ point, dipole correction) then relaxed it for up to 12 steps, towards 0.12 eV/Å. Atoms tagged 0 stayed where the potentials put them, and those tagged 2 moved as one body. A threshold shift is the vacuum step of a blank, which is the same stack with a layer of HfO₂, less this stack's. The learned potential is poor for open 4f shells, so it melted Y in place of Gd, and only the DFT relaxation tells the two apart. There Gd is trivalent, with its 4f electrons held in the core, so their levels are left out of the gap. Our DFT code has no PAW file of Eu, Gd or Yb with 4f in the core, so VASP calculated these cells. The undoped ones are our DFT code's.", "check_against_measurements": "This method missed its check: for six elements, differences between mean shifts were 0.32 V off, where 0.25 was allowed and predicting no change gives 0.44. That supports a large change's direction, and not its size. The other quantities are unchecked. Measured with Gd alone, in other stacks: about −0.35 V from a cap of unknown dose, though +0.11 V without the gate's silicon overlayer (Caraveo-Frescas et al., Applied Physics Letters, 2012). Measured with Sr alone, in other stacks: the most negative of five caps of unknown dose (Kirsch et al., Applied Physics Letters, 2008), whose shifts were 0.25 to 0.6 V in size (Sivasubramani et al., VLSI Symposium 2007).", "limits": "There is no silicon channel, gate metal or fixed charge, and the layer was put at the interface by hand. The potentials have no explicit long-range electrostatics. PET-MAD's energies favour large dipoles more than r²SCAN's do, so it probably exaggerates differences between layers. The slab's free faces can set its gap. The melt's height is fixed by an assumed volume for each oxide, which the added thickness mostly repeats.", "note": "This is one small glass. Its step scatters from glass to glass by 0.6 to 1.2 V, depending on the layer, so only the mean of many is a prediction. A state's shares are of its weight inside VASP's PAW spheres, and another division would give other shares.", "zero_of_the_shifts": "The blank only adds HfO₂ to HfO₂, which should shift nothing, yet its vacuum step lies 0.26 ± 0.05 V from that of the stack with no layer, for an unknown cause. So the zero of these shifts is unsure by about that much, and those from the blank were mostly more negative than the measured ones.", "threshold_shift_of_all_cells_V": {"mean": -0.618, "standard_error": 0.074, "cells": 128, "mean_from_the_stack_with_no_layer": -0.353}, "r2SCAN": {"vacuum_step_hafnia_less_silica_eV": -2.635, "slab_gap_eV": 2.887, "highest_filled_state_shares": {"O": 0.98, "Si": 0.01, "Hf": 0.0, "Gd": 0.0, "Sr": 0.01}, "lowest_empty_state_shares": {"O": 0.15, "Si": 0.0, "Hf": 0.85, "Gd": 0.0, "Sr": 0.0}, "threshold_shift_V": 0.691, "largest_force_left_eV_per_angstrom": 0.327, "dopants": {"Gd": {"effective_coordination_number": 5.31, "oxygen_bond_angstrom": 2.283, "share_of_its_oxygens_on_Si": 0.56, "share_of_its_oxygens_on_Hf": 0.56}, "Sr": {"effective_coordination_number": 4.09, "oxygen_bond_angstrom": 2.528, "share_of_its_oxygens_on_Si": 0.6, "share_of_its_oxygens_on_Hf": 0.4}}, "Si_O_Si_bridges": 41, "oxygens_on_one_Si": 14, "O_O_bonds": 0}, "structure_from_the_learned_potentials": {"cell_angstrom": [10.5, 10.5, 29.0], "elements": "O O O O O Si Si O Si Si Si Si O O O O O O Si O O O Si O Si Si O Si Si O O O O O O Si O O O O Si O O O O Si Si Si O O O Si Si Si O O O O O O O Si O O O Si O O Si Si O O Hf Hf O Hf Hf O Hf O O O O O Hf O O O O Hf O O Hf Hf Hf Hf Hf O Hf O O Hf Hf O O O O O O O O Hf O O Hf O Hf O O O O O Hf O O Hf O O O O O Hf O O O O Hf O Hf O O O Hf O Gd O Gd Gd O O Gd Gd Gd O O O O Sr Sr O O O O", "tags": "1110001010101101001111000100110001011100111010110101001111011100011100002121211222111211111221211111222121112222222222212111111221222111211212221111111111111111111", "positions_angstrom": [[7.958, 0.783, 10.003], [1.394, 7.644, 9.792], [6.422, 8.212, 15.276], [3.056, 2.138, 5.147], [9.836, 2.84, 7.44], [6.588, 8.017, 8.397], [10.299, 8.787, 14.033], [6.633, 6.939, 7.193], [2.809, 8.254, 9.272], [5.746, 5.693, 6.705], [4.636, 1.951, 10.817], [9.728, 3.36, 5.886], [9.741, 9.424, 10.141], [3.824, 9.415, 18.466], [7.892, 8.933, 8.242], [1.392, 0.269, 11.154], [4.562, 0.267, 6.314], [6.863, 2.815, 7.38], [0.042, 9.938, 11.443], [1.012, 2.945, 11.805], [7.345, 1.723, 12.548], [6.381, 7.319, 9.799], [1.737, 2.535, 5.981], [1.404, 1.349, 7.057], [3.181, 6.99, 6.56], [1.243, 5.948, 9.848], [0.522, 5.616, 8.389], [4.098, 9.515, 7.181], [4.279, 9.664, 11.809], [2.292, 10.309, 16.455], [2.936, 9.624, 8.333], [5.341, 8.984, 8.07], [10.031, 4.957, 6.011], [0.397, 8.795, 12.504], [1.696, 6.51, 6.159], [1.55, 1.838, 10.754], [2.656, 5.397, 10.308], [3.092, 2.111, 10.423], [3.284, 7.019, 8.195], [5.412, 4.876, 8.066], [6.768, 9.365, 16.416], [0.56, 1.915, 9.484], [0.465, 7.649, 14.943], [1.871, 3.975, 6.749], [5.032, 0.379, 10.965], [6.883, 3.196, 5.785], [10.279, 4.055, 11.774], [6.152, 2.669, 13.283], [3.531, 8.483, 6.058], [4.98, 2.854, 12.147], [0.426, 2.668, 5.025], [5.095, 7.952, 14.191], [5.512, 3.273, 8.18], [0.095, 1.511, 8.012], [9.993, 4.555, 13.272], [0.198, 10.318, 14.658], [0.085, 5.347, 10.859], [5.188, 6.378, 13.92], [6.562, 4.777, 5.656], [5.306, 8.734, 12.753], [9.018, 3.132, 11.14], [8.687, 10.07, 9.081], [9.449, 0.382, 7.915], [4.343, 6.039, 5.98], [8.344, 2.953, 5.178], [8.446, 1.632, 11.302], [5.522, 2.751, 9.7], [9.522, 0.634, 12.09], [0.892, 5.282, 6.851], [4.426, 1.811, 5.938], [4.299, 2.592, 7.361], [5.72, 2.302, 5.09], [7.343, 1.742, 23.545], [0.356, 2.71, 19.819], [2.09, 0.598, 23.964], [0.475, 8.008, 19.859], [3.842, 1.749, 23.544], [5.638, 9.414, 20.294], [7.134, 8.035, 19.856], [2.087, 5.852, 23.972], [0.34, 3.002, 21.966], [9.09, 8.292, 23.914], [5.404, 6.854, 19.783], [5.519, 10.383, 16.5], [3.824, 2.841, 19.825], [5.595, 0.598, 23.968], [2.058, 4.118, 20.24], [5.85, 5.46, 16.614], [3.832, 1.485, 18.219], [7.387, 2.547, 19.887], [7.704, 6.361, 18.949], [0.338, 5.527, 22.158], [3.838, 7.002, 23.542], [2.184, 0.133, 18.576], [9.091, 9.66, 22.436], [5.824, 5.24, 18.576], [9.102, 5.041, 18.312], [5.61, 4.113, 20.318], [0.915, 1.272, 15.868], [0.368, 3.92, 18.146], [9.088, 5.85, 23.975], [0.339, 1.745, 23.545], [5.591, 9.663, 22.439], [3.41, 10.426, 12.916], [5.59, 5.854, 23.972], [2.053, 9.384, 20.311], [2.421, 2.329, 15.248], [1.875, 5.443, 16.376], [7.342, 0.277, 22.147], [5.589, 3.04, 23.919], [9.091, 3.037, 23.928], [2.089, 9.666, 22.436], [2.087, 8.293, 23.908], [0.339, 8.253, 21.955], [7.341, 6.999, 23.544], [0.339, 0.28, 22.15], [9.09, 4.409, 22.453], [7.349, 3.0, 21.966], [5.586, 8.294, 23.914], [8.922, 5.297, 16.305], [3.841, 8.254, 21.956], [8.713, 8.96, 13.892], [1.997, 5.395, 18.506], [2.076, 6.774, 20.2], [5.501, 1.64, 20.142], [5.424, 0.244, 18.63], [0.065, 6.445, 18.664], [7.345, 8.249, 21.958], [3.839, 5.526, 22.159], [3.884, 4.314, 18.334], [3.843, 0.28, 22.152], [5.59, 4.414, 22.45], [2.092, 3.04, 23.92], [7.348, 3.84, 18.341], [9.231, 1.514, 19.975], [7.261, 1.066, 18.459], [0.338, 7.001, 23.542], [3.179, 6.993, 18.015], [3.706, 7.943, 19.809], [9.089, 0.593, 23.966], [9.034, 8.964, 20.074], [7.342, 5.526, 22.158], [2.087, 4.413, 22.448], [3.842, 3.002, 21.962], [7.146, 5.804, 14.985], [5.617, 1.782, 14.504], [2.126, 7.99, 16.31], [8.592, 0.631, 14.3], [3.675, 8.577, 10.676], [6.716, 4.059, 13.815], [3.903, 0.444, 14.94], [9.137, 10.484, 18.319], [0.127, 4.491, 15.276], [2.067, 1.596, 20.023], [8.174, 10.15, 16.24], [0.487, 1.26, 17.901], [0.661, 9.114, 18.19], [3.965, 4.286, 15.638], [4.856, 5.991, 10.904], [9.828, 2.333, 15.309], [6.911, 8.879, 17.998], [3.812, 8.51, 14.985], [9.163, 4.101, 20.257]]}, "structure_after_r2SCAN": {"cell_angstrom": [10.5, 10.5, 29.0], "elements": "O O O O O Si Si O Si Si Si Si O O O O O O Si O O O Si O Si Si O Si Si O O O O O O Si O O O O Si O O O O Si Si Si O O O Si Si Si O O O O O O O Si O O O Si O O Si Si O O Hf Hf O Hf Hf O Hf O O O O O Hf O O O O Hf O O Hf Hf Hf Hf Hf O Hf O O Hf Hf O O O O O O O O Hf O O Hf O Hf O O O O O Hf O O Hf O O O O O Hf O O O O Hf O Hf O O O Hf O Gd O Gd Gd O O Gd Gd Gd O O O O Sr Sr O O O O", "tags": "1110001010101101001111000100110001011100111010110101001111011100011100002121211222111211111221211111222121112222222222212111111221222111211212221111111111111111111", "positions_angstrom": [[7.898, 0.701, 9.938], [1.348, 7.629, 9.764], [6.23, 7.712, 15.075], [3.056, 2.138, 5.147], [9.836, 2.84, 7.44], [6.588, 8.017, 8.397], [10.109, 8.407, 13.838], [6.633, 6.939, 7.193], [2.761, 8.226, 9.23], [5.746, 5.693, 6.705], [4.553, 1.806, 10.742], [9.728, 3.36, 5.886], [9.768, 9.394, 10.064], [3.541, 8.763, 18.223], [7.892, 8.933, 8.242], [1.338, 0.258, 11.205], [4.562, 0.267, 6.314], [6.863, 2.815, 7.38], [0.014, 9.862, 11.405], [0.924, 2.94, 11.814], [7.29, 1.626, 12.391], [6.395, 7.318, 9.796], [1.737, 2.535, 5.981], [1.404, 1.349, 7.057], [3.181, 6.99, 6.56], [1.181, 5.938, 9.857], [0.522, 5.616, 8.389], [4.098, 9.515, 7.181], [4.265, 9.504, 11.692], [2.031, 9.798, 16.274], [2.936, 9.624, 8.333], [5.341, 8.984, 8.07], [10.031, 4.957, 6.011], [0.339, 8.641, 12.384], [1.696, 6.51, 6.159], [1.485, 1.815, 10.77], [2.576, 5.351, 10.317], [3.017, 2.044, 10.369], [3.284, 7.019, 8.195], [5.412, 4.876, 8.066], [6.543, 8.811, 16.254], [0.515, 1.891, 9.497], [0.255, 7.208, 14.688], [1.871, 3.975, 6.749], [4.975, 0.233, 10.824], [6.883, 3.196, 5.785], [10.129, 3.995, 11.678], [6.011, 2.202, 13.256], [3.531, 8.483, 6.058], [4.795, 2.491, 12.212], [0.426, 2.668, 5.025], [4.957, 7.58, 13.927], [5.512, 3.273, 8.18], [0.095, 1.511, 8.012], [9.591, 4.4, 13.149], [-0.076, 9.882, 14.594], [-0.004, 5.326, 10.849], [5.079, 6.036, 13.509], [6.562, 4.777, 5.656], [5.269, 8.563, 12.646], [8.966, 3.029, 10.973], [8.691, 10.042, 9.043], [9.449, 0.382, 7.915], [4.343, 6.039, 5.98], [8.344, 2.953, 5.178], [8.419, 1.537, 11.213], [5.451, 2.736, 9.72], [9.444, 0.514, 12.047], [0.892, 5.282, 6.851], [4.426, 1.811, 5.938], [4.299, 2.592, 7.361], [5.72, 2.302, 5.09], [7.06, 1.005, 23.285], [0.093, 2.045, 19.552], [1.807, -0.138, 23.704], [0.212, 7.334, 19.615], [3.559, 1.012, 23.284], [5.348, 8.704, 20.058], [6.873, 7.344, 19.617], [1.804, 5.115, 23.712], [0.057, 2.265, 21.706], [8.807, 7.555, 23.653], [5.144, 6.186, 19.543], [5.272, 9.788, 16.383], [3.551, 2.188, 19.58], [5.312, -0.138, 23.707], [1.78, 3.445, 19.986], [5.583, 5.052, 16.418], [3.563, 0.827, 18.032], [7.097, 1.898, 19.632], [7.447, 5.682, 18.76], [0.054, 4.791, 21.897], [3.555, 6.265, 23.282], [1.917, -0.506, 18.376], [8.808, 8.923, 22.175], [5.549, 4.599, 18.326], [8.834, 4.387, 18.106], [5.341, 3.428, 20.067], [0.684, 0.796, 15.728], [0.114, 3.29, 17.89], [8.805, 5.113, 23.715], [0.056, 1.008, 23.285], [5.308, 8.926, 22.179], [3.34, 10.213, 12.777], [5.307, 5.118, 23.711], [1.792, 8.697, 20.081], [2.222, 1.855, 15.14], [1.644, 4.934, 16.152], [7.06, -0.46, 21.887], [5.306, 2.304, 23.659], [8.808, 2.3, 23.667], [1.806, 8.929, 22.176], [1.804, 7.556, 23.648], [0.056, 7.517, 21.695], [7.058, 6.262, 23.284], [0.056, -0.456, 21.889], [8.807, 3.672, 22.192], [7.066, 2.263, 21.706], [5.303, 7.558, 23.654], [8.693, 4.762, 16.148], [3.558, 7.517, 21.696], [8.527, 8.551, 13.624], [1.748, 4.76, 18.264], [1.821, 6.106, 19.932], [5.216, 0.975, 19.942], [5.14, -0.416, 18.471], [-0.212, 5.777, 18.465], [7.062, 7.512, 21.697], [3.556, 4.79, 21.899], [3.626, 3.671, 18.097], [3.56, -0.457, 21.891], [5.307, 3.678, 22.189], [1.809, 2.303, 23.659], [7.065, 3.197, 18.078], [8.953, 0.884, 19.739], [6.966, 0.409, 18.275], [0.055, 6.264, 23.281], [2.972, 6.332, 17.794], [3.45, 7.28, 19.553], [8.806, -0.143, 23.705], [8.776, 8.287, 19.878], [7.059, 4.789, 21.898], [1.804, 3.676, 22.188], [3.559, 2.265, 21.702], [7.005, 5.392, 14.81], [5.758, 1.0, 14.292], [1.926, 7.465, 16.088], [8.257, 0.21, 14.133], [3.661, 8.429, 10.601], [6.303, 3.566, 14.008], [3.731, 0.019, 14.845], [8.89, 9.822, 18.111], [-0.089, 3.977, 15.082], [1.794, 0.936, 19.824], [7.925, 9.608, 16.056], [0.239, 0.66, 17.754], [0.434, 8.461, 17.97], [3.753, 3.974, 15.226], [4.831, 5.901, 10.731], [9.601, 1.86, 15.162], [6.71, 8.228, 17.792], [3.627, 8.038, 14.722], [8.887, 3.422, 20.013]]}, "run_times": ["melt and quench of 2 cells with the learned potential PET-MAD, 64 runs (163 atoms): 2,127 to 6,183 s each on 4 vCPUs (AMD EPYC, Intel Xeon).", "r²SCAN relaxation in VASP, 128 runs (163 atoms): 764 to 6,133 s each on 16 vCPUs (AMD EPYC, Intel Xeon).", "HSE06 single point in VASP, 4 runs (163 atoms): 1,410 to 1,821 s each on 16 vCPUs (AMD EPYC, Intel Xeon)."]}